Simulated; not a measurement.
{"formula": "PbZn2(BO3)2", "space_group": "Pccn", "property": "orbital make-up of the electronic states", "method": {"name": "r²SCAN, with Löwdin's projections of the states", "program": "our DFT code", "known_error": "In our tests on 61 crystals, our DFT code and VASP agreed within 0.05 eV on a centre and 1 point on a share nine times in ten, but another choice of orbitals often changes a share by 10 to 60% of itself, and typically moves a centre by 0.1 eV, or by 0.3 for an early metal's d and 0.7 for a metal's p."}, "notes": ["Our DFT code projects the states on free atoms' orbitals, made orthogonal by Löwdin's method, and our own script averages over energy, so counts and shares are approximate.", "A shell's centre is the mean energy of the middle 80% of its filled states, over all its element's atoms, and its marks are the means around their 10% and 90% points. Its count includes its share of the bonds, so a formally empty shell has one too.", "What a shell has below the lowest energy that is counted, as in the 2s bands of N, O and F, is left out, so its count can be short.", "In our tests against measurement (in arXiv:1505.05245 and arXiv:2007.11150), r²SCAN put the d states of Zn and Cd 1.6 to 3.2 eV too high.", "Energies are from the valence-band top, and states are counted down to −12 eV, or −17 for Pb 6s and Zn 3d. A shell may have gaps between its marks, so its centre is a mean and needn't be a level. Weight in a distant band can pull a mark far out, and the centre too.", "The shares of the highest filled and the lowest empty state are means over any states that are degenerate with them. Those within 0.3 eV can differ, since a flatter band nearby can outweigh that state.", "These states are calculated without spin–orbit coupling, which would split Pb 6p.", "The remaining notes are on the crystal's structure and ground state.", "The gap in r²SCAN is typically 20 to 30% too narrow, by our tests.", "With spin–orbit coupling a gap in r²SCAN is usually too narrow, so it needn't be nearer the real one than the gap without."], "caution": "Some of these results are doubtful; see the notes after them.", "values": {"filled_shells": {"Pb 6s": {"electrons_per_atom": 1.8, "centre_eV": -5.4, "lower_mark_eV": -7.7, "upper_mark_eV": -0.8}, "Pb 6p": {"electrons_per_atom": 1.0, "centre_eV": -2.88, "lower_mark_eV": -5.8, "upper_mark_eV": -0.7}, "Zn 3d": {"electrons_per_atom": 9.9, "centre_eV": -4.24, "lower_mark_eV": -5.8, "upper_mark_eV": -2.1}, "B 2p": {"electrons_per_atom": 1.0, "centre_eV": -4.67, "lower_mark_eV": -6.4, "upper_mark_eV": -2.4}, "O 2p": {"electrons_per_atom": 5.1, "centre_eV": -3.18, "lower_mark_eV": -6.5, "upper_mark_eV": -0.6}}, "shares_within_0.3_eV_of_the_valence_band_top_percent": {"O 2p": 83, "Zn 3d": 11, "Pb 6p": 2, "Pb 6s": 2, "the rest": 2}, "shares_within_0.3_eV_of_the_conduction_band_bottom_percent": {"Pb 6p": 49, "O 2p": 9, "B 2p": 1, "the rest": 40}, "shares_of_the_highest_filled_state_percent": {"O 2p": 84, "Zn 3d": 12, "Pb 6p": 1, "Pb 6s": 1, "the rest": 1}, "shares_of_the_lowest_empty_state_percent": {"Pb 6p": 50, "O 2p": 8, "B 2p": 1, "the rest": 42}}, "structure": {"cell": {"a": 4.967, "b": 11.18, "c": 10.616}, "sites": [["Pb", "4c", 0.25, 0.25, 0.0646], ["Zn", "8e", 0.1817, 0.0002, 0.3496], ["B", "8e", 0.1952, 0.603, 0.5841], ["O", "8e", 0.0781, 0.1262, 0.9125], ["O", "8e", 0.1557, 0.6236, 0.9776], ["O", "8e", 0.1813, 0.5541, 0.1882]], "relaxed_in": "r²SCAN", "starting_structure": "a measured one from the Crystallography Open Database"}, "ground_state": {"method": "r²SCAN", "program": "our DFT code", "energy_above_hull_meV_per_atom": 4, "magnetic_order": "none"}, "notes_on_the_results": {"notes": ["The rest of the states lies in shells that aren't named, such as most elements' outer s, or in no orbital, as between the atoms. At the conduction-band bottom it is so large that the named shells are a poor description. Most metals' empty p shells aren't projected on, so their neighbours' counts and shares take in part of that weight.", "The remaining notes are on the crystal's structure and ground state.", "The ground state's band edges weren't searched for again with spin–orbit coupling, so its gap with that may be too wide."]}, "run_times": {"this_property": ["Our DFT code, r²SCAN single point with density of states (44 atoms, 45 k-points, 330-point k-mesh for the density of states): 78 s on 16 vCPUs (AMD EPYC)."]}}